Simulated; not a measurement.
{"formula": "Ca2MgO3", "space_group": "P-3m1", "property": "point defect", "of": {"defect": "Li on Ca's site"}, "method": {"name": "r²SCAN supercell at one k-point, searched from several starting structures in PBEsol, corrected for its size, and set against HSE06's band edges", "program": "VASP 6.6.1, with our DFT code for the band edges and the permittivity, and pydefect 0.10.1 for the correction", "known_error": "Twenty-four acceptors' levels were 0.26 eV from measured ones on average, and mostly too deep, and localised holes were up to 0.8 eV too deep; formation energies were 0.5 eV off for Schottky and Frenkel pairs, nearly all in halides, and a like calculation of neutral oxygen vacancies was 0.8 eV off."}, "notes": ["Charges from +1 to −1 were calculated, in a supercell of 54 atoms whose images lie 9.8 Å apart. There, at one mean-value k-point, away from Γ, VASP relaxed nine defect structures with PBEsol, and then, with r²SCAN, the best at each charge that the defect held. A relaxation stops, often at its first step in the second functional, once it is predicted to gain under 4 meV more in the first or 8 meV in the second, and that gain is counted. One that runs out of steps may have up to 50 meV left. The size correction (after Kumagai and Oba) uses a static permittivity of 13.2 to 13.9 by axis.", "The remaining notes are on the crystal's structure and ground state.", "The gap in r²SCAN is typically 20 to 30% too narrow, by our tests."], "caution": "Some of these results are doubtful; see the notes after them.", "values": {"host_band_gap_eV": 5.73, "stable_charges": [0, -1], "further_charges_may_be_stable": true, "transition_levels": [{"charges": "0/-1", "above_valence_band_eV": 1.06, "below_conduction_band_eV": 4.67, "kind": "hole localised at the defect"}], "formation_energy_with_fermi_level_at_valence_band_top_eV": {"+1": 1.91, "0": 1.12, "-1": 2.19}, "formation_energy_with_fermi_level_in_mid_gap_eV": -0.68, "growth_for_these_energies": {"favours_the_defect": "most", "chemical_potentials_from_elements_at_0_K_eV": {"Li": -2.42, "Ca": -5.34}, "in_equilibrium_with": ["the phases into which the crystal would decompose, in its place", "O₂ gas at 1000 K and 1 bar", "solid CaO from the Materials Project", "solid Li₂O from the Materials Project"]}, "unpaired_electrons": {"0": 1, "-1": 0}, "capture_of_a_carrier": {"charge_before": 0, "captures": "electron", "zero_phonon_line_eV": 4.67, "relaxation_energy_eV": 1.15, "mean_phonon_energy_meV": 57, "huang_rhys_factor": 20.3, "classical_barrier_to_nonradiative_capture_eV": 2.7, "emission_peak_if_radiative_eV": 3.52, "emission_width_at_300_K_eV": 0.67}}, "structure": {"cell": {"a": 3.257, "c": 7.999}, "sites": [["Ca", "2d", "1/3", "2/3", 0.323], ["Mg", "1a", 0, 0, 0], ["O", "1b", 0, 0, 0.5], ["O", "2d", "1/3", "2/3", 0.8536]], "relaxed_in": "r²SCAN", "starting_structure": "a calculated one from the Open Quantum Materials Database"}, "ground_state": {"method": "r²SCAN", "program": "our DFT code", "energy_above_hull_meV_per_atom": 80, "magnetic_order": "none"}, "notes_on_the_results": {"notes": ["Aligned by the mean electrostatic potential, HSE06's valence-band top lies 0.76 eV below r²SCAN's, and its conduction-band bottom 0.38 eV above r²SCAN's, whose gap is 4.59 eV with the supercell's settings. Unless it is said below, a deep level stays put while those edges move, so its depth changes by that edge's shift.", "At the level (0/−1) the hole is localised on a single O (one with 2 Ca, 1 Li and 3 Mg neighbours). Its energy is taken from the orbital that it empties, in the distorted cell with that orbital filled, since r²SCAN would spread it out, and moves with the valence-band top from r²SCAN to HSE06. It isn't known whether the defect can turn positive, since no starting structure put a second hole into the first one's distortion.", "At a charge of −1, it has 6 O at 2.36 to 2.41 Å, where Ca had 6 O at 2.35 Å. At a charge of 0 the defect has the localised hole. 74% of its orbital is on one O, with 13% in all on two more O nearby. The first O's 3 bonds to Mg, of 2.15 to 2.19 Å, lengthen by between 0.03 and 0.15 Å, its 2 bonds to Ca, of 2.33 Å, lengthen by 0.13 Å, and its bond to Li, of 2.39 Å, lengthens by 0.34 Å.", "At a charge of +1 it or the atoms near it can rearrange, but the best such structure that was found misses being stable by 0.79 eV where it comes nearest: it has 5 O at 2.02 to 2.28 Å, where Ca had 6 O at 2.35 Å (of which 1 O is now 2.71 Å away), and lies 0.4 Å off the site, and 2 O atoms have moved 0.9 Å towards the defect's site, and two O have formed a bond of 1.55 Å.", "These energies put the crystal 80 meV per atom above its competing phases of other formulas, so it is taken as level with them, which narrows the chemical potentials' range or fixes them.", "At a charge of 0 the defect can capture an electron from the conduction-band bottom, which frees 4.67 eV. The atoms then move, by 1.7 amu^½ Å in mass-weighted distance, and give 1.15 eV to phonons, so the emission peaks at 3.52 eV. Of that relaxation, 0.48 eV is the correction for the cell's size, mostly for the ions' polarisation beyond it. The motion and its forces are only those within the cell. By the forces that set off that motion, the phonons' mean energy is 57 meV, and so the Huang–Rhys factor is 20. That makes the band 0.60 eV wide at half its height in the cold, and 0.67 eV at 300 K. The two states' parabolas cross 2.7 eV up, which is the classical barrier to capture without light. Any error in HSE06's gap passes into these energies. Stiff modes rule the phonons' mean energy, so the Huang–Rhys factor is a lower bound. In our tests in GaN, this method's emission peaks were 0.15 to 0.9 eV too low.", "By this method a hole also traps itself in the perfect crystal, by 0.40 eV, so no more than the rest of its depth binds it to the defect.", "O₂ is taken as no richer than at 1000 K and 1 bar, and all else is at 0 K. With the Fermi level less than 3.55 eV below the conduction-band bottom its energy is below zero, so it would form until it had pushed the Fermi level back. No growth is in equilibrium with so unstable a crystal. Its own atoms' chemical potentials are on average 0.08 eV higher than those that are used, and one element's may be many times that, which would shift the formation energies, but not the levels.", "Only the nearest neighbours are listed, so longer bonds may be left out. HSE06 often makes so wide a gap too narrow, by a few tenths of an eV or, in the widest, by over 2 eV, so levels may lie further from one edge or both than is given, and one just inside the true gap may be missed. The edges' error also passes into the formation energies of charged states, and of those with a shallow or localised carrier."]}, "run_times": {"this_property": ["Our DFT code, r²SCAN single point (6 atoms, 144 k-points): 2 s on 4 vCPUs (Intel Xeon 6975P-C).", "Our DFT code, HSE06 single point with band energies (6 atoms, 72 k-points, bands at 1 k-point): 7 s on 16 vCPUs (AMD EPYC).", "Our DFT code, r²SCAN single point with band energies (6 atoms, 243 k-points, bands at 4 k-points): 4 s on 4 vCPUs (Intel Xeon 6975P-C).", "Our DFT code, r²SCAN DFPT Γ-point phonons, permittivity and Born charges with their ground state (6 atoms, 144 k-points, further k-points of its own for the field's response): 19 s on 4 vCPUs (AMD EPYC).", "pydefect, finite-size charge corrections, 11 runs: 2 to 3 s each on 4 vCPUs, summing to 26 s.", "Its runs, timed or not, include those on the perfect crystal, and any on an element, but not those behind its hull of competing phases."]}}